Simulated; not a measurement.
{"formula": "Ba2CuSi", "space_group": "Amm2", "property": "relaxed structure and formation energy", "method": {"name": "r²SCAN", "program": "dft", "known_error": "On alloys and other crystals with few anions or none in our tests, it missed measured formation enthalpies by 0.05 eV per atom and volumes by 1.5% on average. Its competing phases and elements may have used any of our builds. Put on one zero, their energies agreed within 0.13 meV per atom in nine of ten, but about one magnetic run in fifty ended in another state."}, "notes": ["A learned potential took the relaxation's first steps, and DFT finished it. No distortion of lower symmetry was looked for, except any that an order of spins or orbitals brings, so the crystal may be unstable against one.", "The hull is built from a list of measured and predicted phases of these elements, in the same method. Most of those were relaxed by a learned potential and then loosely by DFT, which in a few left the potential's cell as it was.", "In our tests the cohesive energies of 22 transition metals missed by 0.4 eV per atom on average, and a compound carries its elements' errors in proportion.", "The states at the Fermi level are averaged over about 0.1 eV.", "A label such as Ba1 counts that element's sites, in the structure's order.", "The formation energy is relative to bcc Ba, fcc Cu and diamond Si."], "values": {"formation_energy_eV_per_atom": -0.289, "energy_above_hull_meV_per_atom": 47, "cohesive_energy_eV_per_atom": 3.45, "band_gap_eV": 0.0, "states_at_fermi_level_per_eV_per_atom": 0.65, "unenhanced_sommerfeld_coefficient_mJ_per_K2_per_mol_of_atoms": 1.54, "density_g_per_cm3": 4.9, "volume_Å3_per_atom": 31.05, "magnetic_order": "none", "dimensions_of_bonding": 3, "is_polar": true, "nearest_neighbours_Å": {"Cu–Si": 2.3, "Ba–Cu": 3.29, "Ba–Si": 3.29}, "neighbours": {"Ba1": "3 Cu (2 at 3.29 and 1 at 3.33 Å), 4 Si at 3.71 Å and 6 Ba (2 at 3.96 and 4 at 3.99 Å)", "Ba2": "3 Si (2 at 3.29 and 1 at 3.33 Å), 4 Cu at 3.71 Å and 6 Ba (2 at 3.96 and 4 at 3.99 Å)", "Cu": "2 Si at 2.30 Å (149° apart) and 7 Ba (2 at 3.29, 1 at 3.33 and 4 at 3.71 Å)", "Si": "2 Cu at 2.30 Å (149° apart) and 7 Ba (2 at 3.29, 1 at 3.33 and 4 at 3.71 Å)"}, "lowest_mixture_of_other_formulas": [{"formula": "Ba2Si", "space_group": "Pnma", "share_of_atoms": 0.75, "formation_energy_eV_per_atom": -0.448, "structure_is_from": "the Materials Project"}, {"formula": "Cu", "share_of_atoms": 0.25}], "energy_above_that_mixture_meV_per_atom": 47}, "structure": {"cell": {"a": 4.441, "b": 5.304, "c": 10.547}, "sites": [["Ba", "2a", 0, 0, 0], ["Ba", "2b", 0.5, 0, 0.3107], ["Cu", "2a", 0, 0, 0.6842], ["Si", "2b", 0.5, 0, 0.6263]], "relaxed_in": "r²SCAN", "before_relaxation": {"source": "a calculated one from the Alexandria database", "space_group": "Amm2", "cell": {"a": 4.47, "b": 5.277, "c": 10.749}, "sites": [["Ba", "2a", 0, 0, 0], ["Ba", "2b", 0.5, 0, 0.3068], ["Cu", "2a", 0, 0, 0.6845], ["Si", "2b", 0.5, 0, 0.6208]]}}, "notes_on_the_results": {"notes": ["Another structure of this formula, one from OQMD in space group R3m, lies 28 meV per atom below the crystal. That structure has a formation energy of −0.318 eV per atom and 37.0 Å³ per atom, and is listed with 4 atoms in its primitive cell. On its own mesh of k-points, that structure's gap is zero in r²SCAN.", "No lower state came from starting with parallel or opposed spins. The first, coarse run had moments, which died in the relaxation."]}, "run_times": {"relaxation_and_ground_state": ["The learned potential PET-MAD, first guess at the structure, which DFT may not use (4 atoms): 10 s on 4 vCPUs (AMD EPYC).", "r²SCAN single point, 8 runs: from 11 s (4 atoms, 256 k-points, light settings) to 58 s (8 atoms, 128 k-points, spin-polarised, light settings) on 4 vCPUs (Intel Xeon), summing to 3.9 min.", "r²SCAN single point (8 atoms, 128 k-points, spin-polarised, light settings): 12 s on 16 vCPUs (AMD EPYC).", "r²SCAN relaxation, 3 runs (4 atoms): from 12 s (1,800 k-points, 5 steps) to 56 s (336 k-points, spin-polarised, 6 steps) on 16 vCPUs, summing to 2.0 min.", "r²SCAN single point with band energies (4 atoms, 360 k-points, bands at 304 k-points): 42 s on 4 vCPUs (Intel Xeon).", "Together these used 54 vCPU-minutes."]}}